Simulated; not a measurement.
{"formula": "HgIn2Se4", "space_group": "I-4", "property": "relaxed structure and ground state", "method": {"name": "PBE+D3", "program": "dft", "in_general": "The crystal is relaxed with density functional theory in a plane-wave PAW code, using PBE+D3, with spin. That is PBE, a GGA functional, with the D3(BJ) correction for dispersion forces. DFT starts from a learned potential's guess (PET-MAD or PET-OMat) where that lies near the starting structure, and from the starting structure too where the guess goes far. A few collinear magnetic orders are tried wherever a moment survives, and the relaxation keeps the starting symmetry unless such an order lowers it. All this is at 0 K, for perfectly ordered crystals, without zero-point energy, spin–orbit coupling or a Hubbard U."}, "values": {"volume_Å3_per_atom": 28.44, "density_g_per_cm3": 6.22, "formation_energy_eV_per_atom": -0.433, "band_gap_eV": 0.57, "least_direct_gap_eV": 0.57, "magnetic_order": "none"}, "structure": {"cell": {"a": 5.862, "c": 11.586}, "sites": [["Hg", "2a", 0, 0, 0], ["In", "2b", 0, 0, 0.5], ["In", "2c", 0, 0.5, 0.25], ["Se", "8g", 0.2172, 0.2725, 0.6409]], "relaxed_in": "PBE+D3", "starting_structure": "a measured one from the Crystallography Open Database", "before_relaxation": {"space_group": "I-4", "cell": {"a": 5.764, "c": 11.8}, "sites": [["Hg", "2a", 0, 0, 0], ["In", "2b", 0, 0, 0.5], ["In", "2c", 0, 0.5, 0.25], ["Se", "8g", 0.23, 0.27, 0.637]]}}, "measured": ["Measured at an unlisted temperature: a = 5.764 Å and c = 11.800 Å (Hahn et al., Zeitschrift für anorganische und allgemeine Chemie 279, 241, 1955; COD 1537377). The relaxed volume is 1.6% larger. In the measured cell, the relaxed fractional coordinates put every atom within 0.09 Å of its measured place."], "notes_on_the_results": {"notes": ["Relaxed HgIn₂Se₄: space group I-4, 7 atoms in the primitive cell, 28.44 Å³ per atom, 6.22 g/cm³", "Neighbours: Hg has 4 Se at 2.68 Å [HgSe₄ tetrahedron, angles 105 to 112°]. In1 has 4 Se at 2.62 Å [InSe₄ tetrahedron, angles 103 to 113°]. In2 has 4 Se at 2.63 Å [InSe₄ tetrahedron, angles 103 to 122°]. Se has 2 In at 2.62 and 2.63 Å and 1 Hg at 2.68 Å.", "Formation energy: −0.433 eV per atom, from bcc Hg (space group Im-3m; PBE+D3 puts this form 10 meV per atom lower than α-Hg), fcc In (space group Fm-3m, not its usual form) and trigonal Se (space group P3_121).", "Magnetism: no moments survive from a start with parallel spins.", "Band gap (PBE+D3): 0.57 eV, direct, at Γ."]}, "run_times": {"this_calculation": ["PBE+D3 single point, 3 runs (7 atoms): from 10 s (200 k-points) to 13 s (256 k-points) on 4 vCPUs (Intel Xeon), summing to 34 s.", "PBE+D3 relaxation (7 atoms, 5×5×5 k-mesh, 6 steps): 12 s on 4 vCPUs (Intel Xeon).", "PBE+D3 single point with band energies, 2 runs (7 atoms, 128 k-points): 10 s (bands at 3 k-points) and 20 s (bands at 97 k-points) on 4 vCPUs (Intel Xeon).", "s-dftd3, D3 dispersion energies at several volumes (7 atoms): 1 s on 4 vCPUs (AMD EPYC).", "Together these used 5.1 vCPU-minutes."]}}